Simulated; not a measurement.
{"formula": "CoO2H", "space_group": "R-3m", "property": "electric field gradients and quadrupole couplings", "method": {"name": "r²SCAN+U (U = 2.3 eV on Co)", "program": "dft", "known_error": "In our tests on 74 crystals, none a known magnet or with a U, 83 quadrupole couplings lay typically 10% from the measured ones, but small ones can be far off, and in four salts with nearly degenerate d orbitals Fe's Mössbauer splittings were mostly 1.6 to 3 times too large."}, "notes": ["The gradients are for atoms at rest. Vzz is the tensor's principal value of largest size. A coupling is the size of eQVzz/h, for the isotope's tabulated quadrupole moment Q (Stone, IAEA, INDC(NDS)-0833, 2021).", "Our tests had no ²H. Where water or a CH₃, NH₃ or NH₄ group turns, a measured coupling is an average, and can be far smaller.", "The remaining notes are on the crystal's structure and ground state.", "A real form can lie above another if it is made at high pressure or temperature. DFT can also misrank two forms, as r²SCAN puts rutile above anatase, and hcp Co above bcc.", "In a compound of low-spin Fe, Co or Ni without moments, the gap in r²SCAN+U can be too wide as well as too narrow."], "caution": "The crystal's structure or ground state is in some doubt; see the notes after the results.", "structure": {"cell": {"a": 2.849, "c": 12.951}, "sites": [["Co", "3a", 0, 0, 0], ["O", "6c", 0, 0, 0.4074], ["H", "3b", 0, 0, 0.5]], "relaxed_in": "r²SCAN+U (U = 2.3 eV on Co)", "starting_structure": "a calculated one from the Materials Project"}, "values": {"sites": {"Co": {"Vzz_1e21_V_per_m2": -0.085, "asymmetry": 0.0, "Vzz_axis": "along c", "isotope": "59Co", "quadrupole_coupling_size_MHz": 0.86, "highest_NQR_line_MHz": 0.184}, "O": {"Vzz_1e21_V_per_m2": 1.11, "asymmetry": 0.0, "isotope": "17O", "quadrupole_coupling_size_MHz": 0.687, "highest_NQR_line_MHz": 0.206}, "H": {"Vzz_1e21_V_per_m2": 0.42, "asymmetry": 0.0, "isotope": "2H", "quadrupole_coupling_size_MHz": 0.029, "highest_NQR_line_MHz": 0.022}}}, "ground_state": {"method": "r²SCAN+U", "program": "dft", "energy_above_hull_meV_per_atom": 8, "magnetic_order": "none"}, "notes_on_the_results": {"notes": ["By Löwdin's projections, Co's d orbitals hold 7.27 electrons, and dxy + dx²−y² − (dxz + dyz)/2 − dz² is −0.11, with z along the axis of Vzz. These counts move charge from anions to cations, so they compare only between sites with like neighbours, and to about 0.03 electron. A positive imbalance makes Vzz more positive, but uneven p orbitals, which aren't counted, often outweigh it.", "The remaining notes are on the crystal's structure and ground state.", "The crystal lies 8 meV per atom above another structure of this formula, one from our own calculations in space group P2_1/m."]}, "run_times": {"this_property": ["r²SCAN+U single point with electric field gradients (4 atoms, 1,323 k-points): 6 s on 4 vCPUs (AMD EPYC).", "r²SCAN+U single point (4 atoms, 1,323 k-points): 7 s on 4 vCPUs (AMD EPYC).", "Together these used 52 vCPU-seconds."]}}